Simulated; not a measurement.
{"formula": "AuRuF6", "space_group": "R-3", "property": "band gap and magnetic moments under pressure", "method": {"name": "r²SCAN, from cells of slightly less and more volume with the shape and atoms relaxed, at 0 K", "program": "dft", "known_error": "In our tests of r²SCAN on nine mostly stiff crystals without moments, the gap's dE/d ln V was on average 1.0 eV from the measured one and its dE/dP 7 meV per GPa, though a soft crystal's error per GPa can be many times that, and those tests say nothing of a magnet's slopes."}, "notes": ["The remaining notes are on the crystal's structure and ground state.", "The ground state's two gaps alone don't show whether spin–orbit coupling has inverted the bands.", "With spin–orbit coupling a gap in r²SCAN is usually too narrow, unless the bands are inverted, so it needn't be nearer the real one than the gap without.", "The magnetic orders were compared without spin–orbit coupling, which is strong on Ru, and can change which is lowest.", "r²SCAN can choose the wrong magnetic order, or give one to a crystal that really has none."], "caution": "Some of these results are doubtful; see the notes after them.", "values": {"gap_slope_with_pressure_meV_per_GPa": -59.2, "gap_slope_with_log_volume_eV": 1.21, "least_direct_gap_slope_with_log_volume_eV": 1.2, "log_moment_slope_with_log_volume": 0.02, "hydrostatic_bulk_modulus_GPa": 20.4}, "structure": {"cell": {"a": 5.177, "c": 15.003}, "sites": [["Au", "3a", 0, 0, 0], ["Ru", "3b", 0, 0, 0.5], ["F", "18f", 0.0241, 0.3075, 0.4265]], "relaxed_in": "r²SCAN", "starting_structure": "a calculated one from the Alexandria database"}, "ground_state": {"method": "r²SCAN", "program": "dft", "energy_above_hull_meV_per_atom": 46, "band_gap_eV": 0.34, "band_gap_with_spin_orbit_eV": 0.22, "magnetic_order": "ferromagnetic", "kind_of_order_is_decided_in_this_method": false}, "notes_on_the_results": {"notes": ["With 1% less and more volume (steps of 0.01 in ln V), and the shape and atoms relaxed, in the same magnetic order, the pressure changes by +0.21 and −0.20 GPa, which is a bulk modulus of 20.4 GPa. Each 1% of volume changes a by 0.34% and c by 0.31%.", "The r²SCAN gap changes by −12 meV when squeezed and by +12 meV when stretched, so dE/d ln V is 1.21 eV and dE/dP is −59.2 meV per GPa.", "The least direct gap changes by −12 meV when squeezed and by +12 meV when stretched, so its dE/d ln V is 1.20 eV and its dE/dP is −58.7 meV per GPa.", "The integral of the spin density's size, which is 0.39 μB per atom, changes by −0.02% when squeezed and by +0.02% when stretched, so d ln m/d ln V is 0.02. The net moment doesn't change.", "In this method a strain lowers the structure's energy, so it is mechanically unstable, and these results are for it with its symmetry kept.", "Spin–orbit coupling may invert the bands, and these values, which leave it out, could then be far off.", "The remaining notes are on the crystal's structure and ground state.", "The magnetic order is undecided, since the lowest states are too close to rank with confidence.", "The gap depends on the order: in r²SCAN and on the same k-points, another state, with opposed spins and no net moment, has a gap that is 0.19 eV wider.", "Without a U, the gap in r²SCAN of a compound with moments on an open d shell can be several times too narrow."]}, "run_times": {"this_property": ["r²SCAN relaxation in a fixed cell, 7 runs (8 atoms, 7×7×7 k-mesh, spin-polarised): from 8 s (1 step) to 14 s (4 steps) on 16 vCPUs (AMD EPYC), summing to 69 s.", "r²SCAN single point with band energies, 3 runs (8 atoms, 7×7×7 k-mesh, bands at 52 k-points, spin-polarised): 7 to 9 s each on 16 vCPUs (AMD EPYC), summing to 23 s.", "Together these used 25 vCPU-minutes."]}}